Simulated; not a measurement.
{"formula": "Sc4N2S3", "space_group": "C2/m", "property": "dielectric response", "method": {"name": "r²SCAN perturbation theory, at 0 K", "program": "dft", "known_error": "In our tests against measurements, in r²SCAN, electronic permittivities over 5, in transition metals' compounds, were typically 16% too high (12 crystals), and static ones under 20 in those compounds were 13% off (10, mostly measured at room temperature)."}, "notes": ["The indices and the reflectance, at normal incidence, hold well below the gap and above the vibrations, and the polarisability is by Clausius and Mossotti's relation. A single permittivity is a mean over directions, and the single index and the reflectance follow from the mean electronic permittivity. The principal indices are listed lowest first, and the birefringence is their spread.", "Tensors have x along a and y in the plane of a and b, and a Born tensor is that of the atom at its site's listed position, with a row for each direction of the field. An element's sites are numbered in the structure's order.", "The listed frequencies are harmonic, at Γ and transverse, with each degenerate set given once. Stability away from Γ wasn't calculated.", "The remaining notes are on the crystal's structure and ground state.", "The gap in r²SCAN is typically 20 to 30% too narrow, by our tests."], "caution": "Some of these results are doubtful; see the notes after them.", "structure": {"cell": {"a": 12.094, "b": 3.582, "c": 9.165, "beta": 127.75}, "sites": [["Sc", "4i", 0.2345, 0, 0.3511], ["Sc", "4i", 0.4386, 0, 0.1515], ["N", "4i", 0.3597, 0, 0.6346], ["S", "2a", 0, 0, 0], ["S", "4i", 0.1741, 0, 0.7803]], "relaxed_in": "r²SCAN", "starting_structure": "a calculated one from the Materials Project"}, "values": {"static_permittivity": 17.6, "electronic_permittivity": 6.93, "ionic_permittivity": 10.6, "refractive_index": 2.63, "principal_refractive_indices": [2.575, 2.639, 2.68], "birefringence": 0.105, "reflectance_below_the_gap": 0.202, "electronic_polarisability_Å3_per_formula_unit": 24.9, "static_permittivity_tensor": [[16.5, 0, 1.7], [0, 20.1, 0], [1.7, 0, 16.2]], "electronic_permittivity_tensor": [[6.92, 0, 0.12], [0, 7.18, 0], [0.12, 0, 6.68]], "born_charges_e": [{"site": "Sc1", "mean": 3.74, "tensor": [[2.75, 0, -0.37], [0, 4.18, 0], [-0.24, 0, 4.29]]}, {"site": "Sc2", "mean": 3.73, "tensor": [[4.42, 0, 0.71], [0, 3.62, 0], [0.63, 0, 3.13]]}, {"site": "N", "mean": -3.7, "tensor": [[-3.04, 0, -0.98], [0, -3.5, 0], [-0.94, 0, -4.56]]}, {"site": "S1", "mean": -2.54, "tensor": [[-2.43, 0, 0.57], [0, -2.6, 0], [0.54, 0, -2.58]]}, {"site": "S2", "mean": -2.5, "tensor": [[-2.92, 0, 0.35], [0, -3.0, 0], [0.28, 0, -1.58]]}], "infrared_active_frequencies_cm-1": [135, 157, 197, 253, 268, 275, 307, 310, 333, 377, 512, 649], "permittivity_that_each_adds": [1.6, 0.6, 0.56, 0.0, 0.21, 2.05, 1.78, 0.46, 0.25, 1.65, 0.45, 1.02], "other_optical_frequencies_cm-1": [134, 152, 179, 216, 227, 273, 276, 344, 375, 422, 435, 734], "highest_polar_longitudinal_frequency_cm-1": 795}, "ground_state": {"method": "r²SCAN", "program": "dft", "energy_above_hull_meV_per_atom": 43, "magnetic_order": "none"}, "notes_on_the_results": {"notes": ["The k-mesh may be coarse for the vibrations. It wasn't refined further, since a small error in their forces would change the static permittivity by under 4%.", "Of the 10.6 that the ions add to the mean permittivity, 2.05 comes from the vibration at 275 cm⁻¹ (kinetic energy 51% S and 49% Sc), 1.78 from that at 307 cm⁻¹ (52% S and 45% Sc) and 1.65 from that at 377 cm⁻¹ (86% N and 13% Sc). The lowest vibration that adds 0.1 or more is at 135 cm⁻¹ (76% S and 21% Sc), and adds 1.60. The polar vibrations' mean frequency, weighted by what each adds and taken over inverse squares, is 232 cm⁻¹.", "The lowest optical vibration's kinetic energy is 56% Sc and 36% S, and the highest one's 93% N.", "The structure's symmetry forbids piezoelectricity."]}, "run_times": {"this_property": ["r²SCAN DFPT Γ-point phonons, permittivity and Born charges with their ground state (9 atoms, 108 k-points, further k-points of its own for the field's response): 28 s on 16 vCPUs (Intel Xeon)."]}}